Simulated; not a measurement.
{"formula": "Ca6TeSe5", "space_group": "C2/m", "property": "band gap", "method": {"name": "HSE06, without phonons or spin–orbit coupling, but for the values that name the coupling", "program": "dft", "known_error": "In our tests on 150 semiconductors to which it gave 1 to 4 eV, HSE06 missed the measured gap by 0.3 eV on average, and was up to about 1 eV too narrow in ionic ones."}, "notes": ["The change that spin–orbit coupling makes to the gap is from HSE06 made self-consistent with it.", "In our tests on 16 gaps under 4 eV, HSE06 with the coupling was 0.2 eV narrower than measured on average, and it can be 1 eV narrower in an ionic crystal.", "Coordinates of k are in the reciprocal axes of the conventional cell."], "values": {"band_gap_eV": 2.76, "gap_type": "indirect", "valence_top_at": "Γ", "conduction_bottom_at": "zone-boundary point k = (0.5, 0.5, −0.5)", "least_direct_gap_eV": 3.38, "least_direct_gap_at": "zone-boundary point k = (0, 1, 0)", "band_gap_with_spin_orbit_eV": 2.58, "least_direct_gap_with_spin_orbit_eV": 3.24}, "structure": {"cell": {"a": 7.333, "b": 12.696, "c": 7.328, "beta": 109.5}, "sites": [["Ca", "4i", 0.2591, 0, 0.7443], ["Ca", "8j", 0.2427, 0.3277, 0.7452], ["Te", "2a", 0, 0, 0], ["Se", "2d", 0, 0.5, 0.5], ["Se", "4g", 0, 0.3334, 0], ["Se", "4h", 0, 0.1649, 0.5]], "relaxed_in": "r²SCAN+rVV10", "starting_structure": "a calculated one from the Alexandria database"}, "ground_state": {"method": "r²SCAN+rVV10", "program": "dft", "energy_above_hull_meV_per_atom": 16, "band_gap_eV": 2.27, "band_gap_with_spin_orbit_eV": 2.11, "magnetic_order": "none"}, "run_times": {"this_property": ["HSE06 single point with band energies, 2 runs (12 atoms): 18 s (18 k-points, bands at 2 k-points) and 33 s (36 k-points, bands at 1 k-point) on 16 vCPUs (AMD EPYC).", "HSE06+SOC single point with band energies (12 atoms, 18 k-points, bands at 2 k-points): 91 s on 32 vCPUs (AMD EPYC).", "Together these used 62 vCPU-minutes."]}}